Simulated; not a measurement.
{"formula": "ThRu2P2", "space_group": "Pnma", "property": "orbital make-up of the electronic states", "method": {"name": "r²SCAN, with Löwdin's projections of the states", "program": "our DFT code", "known_error": "In our tests on 61 crystals, our DFT code and VASP agreed within 0.05 eV on a centre and 1 point on a share nine times in ten, but another choice of orbitals often changes a share by 10 to 60% of itself, and typically moves a centre by 0.1 eV, or by 0.3 for an early metal's d and 0.7 for a metal's p."}, "notes": ["Our DFT code projects the states on free atoms' orbitals, made orthogonal by Löwdin's method, and our own script averages over energy, so counts and shares are approximate.", "A shell's centre is the mean energy of the middle 80% of its filled states, over all its element's atoms, and its marks are the means around their 10% and 90% points. Its count includes its share of the bonds, so a formally empty shell has one too.", "Energies are from the valence-band top, and states are counted down to −12 eV, or −17 for Th 6d and P 3p. A shell may have gaps between its marks, so its centre is a mean and needn't be a level. Weight in a distant band can pull a mark far out, and the centre too.", "The shares of the highest filled and the lowest empty state are means over any states that are degenerate with them. Those within 0.3 eV can differ, since a flatter band nearby can outweigh that state.", "In reality the 5f states of Th are much changed by spin–orbit coupling and by correlation, which are left out, so their figures are only a rough guide.", "The rest of the states lies in shells that aren't named, such as most elements' outer s, or in no orbital, as between the atoms. Most metals' empty p shells aren't projected on, so their neighbours' counts and shares take in part of that weight.", "The d shell of Th is wide enough to take in part of the neighbours' states, so its weight in the filled states can be too high.", "The f shell of Th is empty in the free atom, so its count is mixed in from other states, and its weight in the filled states depends much on the projection.", "r²SCAN puts the empty f levels of Th too low, so their share of the lowest empty states can be too high.", "These states are calculated without spin–orbit coupling, which would split Th 5f and Th 6d."], "caution": "The crystal's structure or ground state is in some doubt; see the notes after the results.", "values": {"filled_shells": {"Th 6d": {"electrons_per_atom": 2.9, "centre_eV": -3.3, "lower_mark_eV": null, "upper_mark_eV": -0.7}, "Th 5f": {"electrons_per_atom": 0.6, "centre_eV": -2.22, "lower_mark_eV": -5.8, "upper_mark_eV": -0.5}, "Ru 4d": {"electrons_per_atom": 7.3, "centre_eV": -3.11, "lower_mark_eV": -6.0, "upper_mark_eV": -1.1}, "P 3p": {"electrons_per_atom": 3.3, "centre_eV": -5.0, "lower_mark_eV": -7.1, "upper_mark_eV": -1.9}}, "shares_within_0.3_eV_of_the_valence_band_top_percent": {"Ru 4d": 46, "Th 6d": 18, "P 3p": 15, "Th 5f": 10, "the rest": 12}, "shares_within_0.3_eV_of_the_conduction_band_bottom_percent": {"Ru 4d": 53, "P 3p": 17, "Th 6d": 12, "Th 5f": 11, "the rest": 7}, "shares_of_the_highest_filled_state_percent": {"Ru 4d": 48, "Th 6d": 17, "P 3p": 14, "Th 5f": 8, "the rest": 13}, "shares_of_the_lowest_empty_state_percent": {"Ru 4d": 52, "Th 6d": 12, "P 3p": 7, "Th 5f": 6, "the rest": 24}}, "structure": {"cell": {"a": 7.553, "b": 4.154, "c": 10.477}, "sites": [["Th", "4c", 0.2343, 0.25, 0.1689], ["Ru", "4c", 0.1108, 0.25, 0.4506], ["Ru", "4c", 0.1317, 0.25, 0.8687], ["P", "4c", 0.4044, 0.25, 0.4696], ["P", "4c", 0.4695, 0.25, 0.8412]], "relaxed_in": "r²SCAN", "starting_structure": "a calculated one from the Materials Project"}, "ground_state": {"method": "r²SCAN", "program": "our DFT code", "energy_above_hull_meV_per_atom": 0, "magnetic_order": "none"}, "notes_on_the_results": {"notes": ["Part of Th 6d lies far down, among the s bands, which pull its lower mark down to −9.3 eV, so that isn't given as a value.", "The remaining notes are on the crystal's structure and ground state.", "Learned potentials relaxed some other structures of this formula and put them higher, and DFT didn't calculate them, so one may still be lower.", "In r²SCAN, a gap as narrow as this crystal's is often half the real one, or less."]}, "run_times": {"this_property": ["Our DFT code, r²SCAN single point with density of states (20 atoms, 84 k-points, 672-point k-mesh for the density of states): 51 s on 16 vCPUs (AMD EPYC)."]}}